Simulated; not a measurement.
{"material": "Sb(0001) on Re-ended ReB₂(0001) (rhenium diboride structure)", "family": "metal films on borides", "design": {"metal": "Sb(0001)", "substrate": "ReB2(0001):Re"}, "interface": "Sb(0001) on Re-ended ReB₂(0001) (rhenium diboride structure)", "metal_structure": "α-arsenic", "model": "A clean film on a clean face, at 0 K. It is strained to a common cell with at least six of its atoms to a layer, and never to a smaller one or a multiple of that, even where the two lattices match, so it usually meets the face at many different sites. The work of adhesion is the work to part them, or twice the metal's surface energy if that is less. The contact angle follows from it by the Young–Dupré equation.", "method": "r²SCAN+rVV10 with PAW at 450 eV, in the DFT code. The learned potential PET-MAD searched for the face's reconstruction and the film's placing, and DFT relaxed the lowest that it found, with the ceramic's lower half held and the film's outer layers rigid. There is no dipole correction. Each material's crystal and surface energy, and an insulator's band edges, were calculated once beforehand, and aren't among this design's timed runs.", "check_against_measurements": {"summary": "The work of adhesion was compared with published wetting, mostly read at second hand (Samsonov 1973, Passerone 2006 and 2007, and others). Nearly all is of liquid drops, whose works were divided by 0.78, the median ratio of the liquids' measured tensions to the calculated surface energies. On 18 pairs, changes were 1.21 J/m² off, against 1.36 for predicting none. All 18 were calculated to wet fully, though 13 were measured at over 90°, perhaps on oxidised faces. Each value is then twice the metal's surface energy, whatever the substrate. With one disputed pair, Cu on TiB₂, the method is no better than predicting no change. The height is unchecked. Those pairs are all on TiB₂, ZrB₂ and HfB₂, so the other borides are unchecked, as are films of Sb, Bi and compounds.", "properties": {"work of adhesion": {"bar": "missed, with an error in a change of 1.21 J/m² where at most 0.45 was allowed, and 55% of signs right where 80% were needed", "least_change_taken_as_resolved": "1.3 J/m²"}}}, "warnings": ["This face's ending names its highest atoms, or an ionic crystal's highest cation, which needn't make up its whole outer plane."], "work_of_adhesion_J_per_m2": 0.6, "work_to_part_J_per_m2": 1.79, "work_to_part_before_sides_relax_J_per_m2": 1.97, "work_to_part_by_PET_MAD_J_per_m2": 1.86, "contact_angle_degrees": 0, "metal_surface_energy_J_per_m2": 0.3, "ceramic_surface_energy_mean_of_both_faces_J_per_m2": 4.27, "first_layer_above_highest_ceramic_atom_angstrom": 2.42, "first_layer_to_nearest_ceramic_atom": {"Sb–Re": {"least_angstrom": 2.65, "mean_angstrom": 2.71}, "Sb–B": {"least_angstrom": 3.66, "mean_angstrom": 3.98}}, "in_the_top_angstrom_of_a_cell_of_the_bare_face": "1 Re", "area_angstrom2": 116.3, "film_principal_strains": [0.0121, 0.0121], "angle_as_laid_between_film_shortest_in_plane_bond_and_face_shortest_repeat_degrees": 19.1, "k_mesh": [3, 3, 1], "crystals": ["ReB₂ is indexed in P63/mmc, with a = 2.897 Å, c = 7.457 Å, as DFT relaxed it. It started from the Crystallography Open Database's entry 2310090, which PET-MAD relaxed first.", "Sb is indexed in R-3m, with a = 4.328 Å, c = 11.344 Å, as DFT relaxed it. It started from the Crystallography Open Database's entry 9009655, which PET-MAD relaxed first."], "structure_relaxed_by_PET_MAD": {"cell_angstrom": [[-5.794, -10.036, 0.0], [11.589, 0.0, 0.0], [0.0, 0.0, 35.303]], "elements": ["Re", "Re", "Re", "Re", "Re", "Re", "Re", "Re", "Re", "Re", "Re", "Re", "Re", "Re", "Re", "Re", "B", "B", "B", "B", "B", "B", "B", "B", "B", "B", "B", "B", "B", "B", "B", "B", "B", "B", "B", "B", "B", "B", "B", "B", "B", "B", "B", "B", "B", "B", "B", "B", "Re", "Re", "Re", "Re", "Re", "Re", "Re", "Re", "Re", "Re", "Re", "Re", "Re", "Re", "Re", "Re", "B", "B", "B", "B", "B", "B", "B", "B", "B", "B", "B", "B", "B", "B", "B", "B", "B", "B", "B", "B", "B", "B", "B", "B", "B", "B", "B", "B", "B", "B", "B", "B", "Re", "Re", "Re", "Re", "Re", "Re", "Re", "Re", "Re", "Re", "Re", "Re", "Re", "Re", "Re", "Re", "B", "B", "B", "B", "B", "B", "B", "B", "B", "B", "B", "B", "B", "B", "B", "B", "B", "B", "B", "B", "B", "B", "B", "B", "B", "B", "B", "B", "B", "B", "B", "B", "Re", "Re", "Re", "Re", "Re", "Re", "Re", "Re", "Re", "Re", "Re", "Re", "Re", "Re", "Re", "Re", "B", "B", "B", "B", "B", "B", "B", "B", "B", "B", "B", "B", "B", "B", "B", "B", "B", "B", "B", "B", "B", "B", "B", "B", "B", "B", "B", "B", "B", "B", "B", "B", "Sb", "Sb", "Sb", "Sb", "Sb", "Sb", "Sb", "Sb", "Sb", "Sb", "Sb", "Sb", "Sb", "Sb", "Sb", "Sb", "Sb", "Sb", "Sb", "Sb", "Sb", "Sb", "Sb", "Sb", "Sb", "Sb", "Sb", "Sb", "Sb", "Sb", "Sb", "Sb", "Sb", "Sb", "Sb", "Sb", "Sb", "Sb", "Sb", "Sb", "Sb", "Sb"], "positions_angstrom": [[10.108, -0.851, 18.29], [1.454, -0.85, 18.299], [4.339, -0.842, 18.27], [7.241, -0.85, 18.279], [8.673, -3.32, 18.294], [0.044, -3.346, 18.289], [2.887, -3.345, 18.266], [5.806, -3.341, 18.295], [7.281, -5.882, 18.279], [-1.472, -5.88, 18.295], [1.451, -5.819, 18.286], [4.321, -5.873, 18.296], [5.798, -8.33, 18.286], [-2.902, -8.367, 18.267], [-0.018, -8.368, 18.302], [2.911, -8.388, 18.291], [8.679, -1.672, 16.85], [-0.004, -1.674, 16.879], [2.894, -1.677, 16.865], [5.796, -1.675, 16.868], [7.246, -4.188, 16.877], [-1.449, -4.182, 16.892], [1.456, -4.179, 16.838], [4.347, -4.19, 16.874], [5.795, -6.682, 16.865], [-2.892, -6.707, 16.841], [-0.0, -6.69, 16.882], [2.887, -6.699, 16.873], [4.349, -9.206, 16.871], [-4.354, -9.202, 16.867], [-1.45, -9.202, 16.87], [1.448, -9.203, 16.874], [10.138, -0.839, 16.143], [1.442, -0.836, 16.153], [4.345, -0.839, 16.144], [7.239, -0.833, 16.124], [8.692, -3.347, 16.148], [-0.002, -3.346, 16.144], [2.901, -3.349, 16.119], [5.795, -3.352, 16.153], [7.246, -5.856, 16.135], [-1.448, -5.855, 16.148], [1.445, -5.856, 16.139], [4.344, -5.856, 16.146], [5.792, -8.364, 16.14], [-2.902, -8.37, 16.12], [0.001, -8.363, 16.157], [2.894, -8.366, 16.144], [8.692, -1.675, 14.622], [-0.001, -1.673, 14.635], [2.896, -1.671, 14.628], [5.792, -1.676, 14.628], [7.243, -4.182, 14.634], [-1.449, -4.182, 14.638], [1.447, -4.183, 14.618], [4.351, -4.186, 14.629], [5.793, -6.689, 14.629], [-2.895, -6.691, 14.619], [-0.0, -6.693, 14.636], [2.895, -6.694, 14.632], [4.346, -9.202, 14.631], [-4.351, -9.205, 14.626], [-1.446, -9.202, 14.629], [1.446, -9.196, 14.628], [10.139, -0.837, 13.112], [1.446, -0.839, 13.112], [4.344, -0.838, 13.111], [7.241, -0.837, 13.11], [8.69, -3.347, 13.113], [-0.003, -3.346, 13.112], [2.897, -3.347, 13.109], [5.794, -3.347, 13.112], [7.242, -5.855, 13.11], [-1.449, -5.855, 13.112], [1.447, -5.857, 13.111], [4.344, -5.856, 13.112], [5.792, -8.364, 13.111], [-2.899, -8.366, 13.109], [-0.002, -8.364, 13.112], [2.896, -8.365, 13.112], [8.69, -1.674, 12.395], [-0.002, -1.674, 12.399], [2.896, -1.673, 12.397], [5.793, -1.674, 12.397], [7.242, -4.182, 12.398], [-1.45, -4.182, 12.4], [1.446, -4.182, 12.393], [4.345, -4.183, 12.397], [5.792, -6.691, 12.397], [-2.898, -6.691, 12.393], [-0.002, -6.692, 12.399], [2.895, -6.692, 12.398], [4.344, -9.2, 12.398], [-4.348, -9.201, 12.396], [-1.45, -9.201, 12.397], [1.447, -9.2, 12.397], [10.14, -0.836, 10.878], [1.449, -0.836, 10.878], [4.346, -0.836, 10.878], [7.243, -0.836, 10.878], [8.692, -3.346, 10.878], [0.0, -3.346, 10.878], [2.897, -3.346, 10.878], [5.794, -3.346, 10.878], [7.243, -5.855, 10.878], [-1.449, -5.855, 10.878], [1.449, -5.855, 10.878], [4.346, -5.855, 10.878], [5.794, -8.364, 10.878], [-2.897, -8.364, 10.878], [0.0, -8.364, 10.878], [2.897, -8.364, 10.878], [8.692, -1.673, 9.368], [0.0, -1.673, 9.368], [2.898, -1.673, 9.368], [5.795, -1.673, 9.368], [7.243, -4.182, 9.368], [-1.448, -4.182, 9.368], [1.449, -4.182, 9.368], [4.346, -4.182, 9.368], [5.795, -6.691, 9.368], [-2.897, -6.691, 9.368], [0.0, -6.691, 9.368], [2.898, -6.691, 9.368], [4.346, -9.2, 9.368], [-4.346, -9.2, 9.368], [-1.448, -9.2, 9.368], [1.449, -9.2, 9.368], [10.141, -0.837, 8.676], [1.449, -0.837, 8.676], [4.346, -0.837, 8.676], [7.244, -0.837, 8.676], [8.692, -3.346, 8.676], [0.0, -3.346, 8.676], [2.898, -3.346, 8.676], [5.795, -3.346, 8.676], [7.244, -5.855, 8.676], [-1.448, -5.855, 8.676], [1.449, -5.855, 8.676], [4.346, -5.855, 8.676], [5.795, -8.364, 8.676], [-2.897, -8.364, 8.676], [0.0, -8.364, 8.676], [2.898, -8.364, 8.676], [8.693, -1.673, 7.167], [0.001, -1.673, 7.167], [2.898, -1.673, 7.167], [5.795, -1.673, 7.167], [7.244, -4.182, 7.167], [-1.448, -4.182, 7.167], [1.45, -4.182, 7.167], [4.347, -4.182, 7.167], [5.795, -6.692, 7.167], [-2.896, -6.692, 7.167], [0.001, -6.692, 7.167], [2.898, -6.692, 7.167], [4.347, -9.201, 7.167], [-4.345, -9.201, 7.167], [-1.448, -9.201, 7.167], [1.45, -9.201, 7.167], [8.693, -0.001, 5.5], [0.001, -0.001, 5.5], [2.898, -0.001, 5.5], [5.795, -0.001, 5.5], [7.244, -2.51, 5.5], [-1.448, -2.51, 5.5], [1.45, -2.51, 5.5], [4.347, -2.51, 5.5], [5.795, -5.019, 5.5], [-2.896, -5.019, 5.5], [0.001, -5.019, 5.5], [2.898, -5.019, 5.5], [4.347, -7.528, 5.5], [-4.345, -7.528, 5.5], [-1.448, -7.528, 5.5], [1.45, -7.528, 5.5], [7.244, -0.837, 5.547], [10.142, -0.837, 5.547], [1.45, -0.837, 5.547], [4.347, -0.837, 5.547], [5.796, -3.346, 5.547], [8.693, -3.346, 5.547], [0.001, -3.346, 5.547], [2.898, -3.346, 5.547], [4.347, -5.856, 5.547], [7.244, -5.856, 5.547], [-1.448, -5.856, 5.547], [1.45, -5.856, 5.547], [2.898, -8.364, 5.547], [5.796, -8.364, 5.547], [-2.896, -8.364, 5.547], [0.001, -8.364, 5.547], [2.029, -7.132, 20.614], [1.153, -11.266, 20.873], [5.433, -9.799, 20.584], [9.472, -8.338, 20.795], [0.12, -15.476, 20.582], [4.405, -14.15, 20.548], [-3.004, -12.656, 20.813], [4.493, -7.451, 22.199], [3.697, -11.722, 22.162], [7.788, -10.316, 22.253], [0.312, -8.846, 22.254], [2.751, -16.003, 22.17], [-4.678, -14.663, 22.164], [-0.49, -13.154, 22.25], [-0.517, -6.47, 24.511], [-1.345, -10.771, 24.511], [2.794, -9.337, 24.511], [6.933, -7.904, 24.511], [-2.173, -15.072, 24.511], [1.966, -13.639, 24.511], [6.105, -12.205, 24.511], [1.966, -6.948, 26.022], [1.138, -11.249, 26.022], [5.278, -9.815, 26.022], [9.416, -8.382, 26.022], [0.311, -15.55, 26.022], [4.45, -14.117, 26.022], [-3.0, -12.683, 26.022], [4.45, -7.426, 28.293], [3.622, -11.727, 28.293], [7.761, -10.293, 28.293], [0.311, -8.86, 28.293], [2.794, -16.028, 28.293], [-4.656, -14.594, 28.293], [-0.517, -13.161, 28.293], [-0.517, -6.47, 29.803], [-1.345, -10.771, 29.803], [2.794, -9.337, 29.803], [6.933, -7.904, 29.803], [-2.173, -15.072, 29.803], [1.966, -13.639, 29.803], [6.105, -12.205, 29.803]]}, "structure_relaxed_by_DFT": {"cell_angstrom": [[-5.794, -10.036, 0.0], [11.589, 0.0, 0.0], [0.0, 0.0, 35.303]], "elements": ["Re", "Re", "Re", "Re", "Re", "Re", "Re", "Re", "Re", "Re", "Re", "Re", "Re", "Re", "Re", "Re", "B", "B", "B", "B", "B", "B", "B", "B", "B", "B", "B", "B", "B", "B", "B", "B", "B", "B", "B", "B", "B", "B", "B", "B", "B", "B", "B", "B", "B", "B", "B", "B", "Re", "Re", "Re", "Re", "Re", "Re", "Re", "Re", "Re", "Re", "Re", "Re", "Re", "Re", "Re", "Re", "B", "B", "B", "B", "B", "B", "B", "B", "B", "B", "B", "B", "B", "B", "B", "B", "B", "B", "B", "B", "B", "B", "B", "B", "B", "B", "B", "B", "B", "B", "B", "B", "Re", "Re", "Re", "Re", "Re", "Re", "Re", "Re", "Re", "Re", "Re", "Re", "Re", "Re", "Re", "Re", "B", "B", "B", "B", "B", "B", "B", "B", "B", "B", "B", "B", "B", "B", "B", "B", "B", "B", "B", "B", "B", "B", "B", "B", "B", "B", "B", "B", "B", "B", "B", "B", "Re", "Re", "Re", "Re", "Re", "Re", "Re", "Re", "Re", "Re", "Re", "Re", "Re", "Re", "Re", "Re", "B", "B", "B", "B", "B", "B", "B", "B", "B", "B", "B", "B", "B", "B", "B", "B", "B", "B", "B", "B", "B", "B", "B", "B", "B", "B", "B", "B", "B", "B", "B", "B", "Sb", "Sb", "Sb", "Sb", "Sb", "Sb", "Sb", "Sb", "Sb", "Sb", "Sb", "Sb", "Sb", "Sb", "Sb", "Sb", "Sb", "Sb", "Sb", "Sb", "Sb", "Sb", "Sb", "Sb", "Sb", "Sb", "Sb", "Sb", "Sb", "Sb", "Sb", "Sb", "Sb", "Sb", "Sb", "Sb", "Sb", "Sb", "Sb", "Sb", "Sb", "Sb"], "positions_angstrom": [[10.127, -0.855, 18.271], [1.45, -0.834, 18.259], [4.344, -0.841, 18.236], [7.226, -0.855, 18.266], [8.653, -3.338, 18.273], [0.035, -3.332, 18.273], [2.891, -3.325, 18.261], [5.79, -3.348, 18.255], [7.275, -5.855, 18.265], [-1.449, -5.879, 18.275], [1.433, -5.827, 18.27], [4.317, -5.839, 18.282], [5.813, -8.342, 18.274], [-2.88, -8.372, 18.261], [0.001, -8.369, 18.26], [2.902, -8.407, 18.28], [8.685, -1.672, 16.838], [-0.003, -1.67, 16.854], [2.889, -1.672, 16.842], [5.795, -1.681, 16.841], [7.238, -4.19, 16.847], [-1.449, -4.179, 16.883], [1.454, -4.18, 16.831], [4.336, -4.187, 16.848], [5.787, -6.676, 16.863], [-2.896, -6.699, 16.835], [0.005, -6.692, 16.856], [2.886, -6.708, 16.867], [4.363, -9.203, 16.861], [-4.345, -9.191, 16.848], [-1.443, -9.197, 16.845], [1.454, -9.209, 16.85], [10.14, -0.837, 16.133], [1.443, -0.827, 16.137], [4.345, -0.838, 16.127], [7.241, -0.838, 16.104], [8.696, -3.348, 16.135], [-0.003, -3.348, 16.132], [2.897, -3.346, 16.103], [5.788, -3.355, 16.134], [7.241, -5.857, 16.126], [-1.449, -5.851, 16.14], [1.45, -5.858, 16.13], [4.342, -5.859, 16.136], [5.794, -8.361, 16.131], [-2.897, -8.366, 16.104], [0.009, -8.366, 16.138], [2.898, -8.366, 16.134], [8.69, -1.672, 14.6], [-0.001, -1.671, 14.606], [2.891, -1.673, 14.603], [5.796, -1.678, 14.602], [7.241, -4.185, 14.605], [-1.449, -4.182, 14.618], [1.45, -4.183, 14.597], [4.344, -4.187, 14.602], [5.792, -6.682, 14.609], [-2.898, -6.695, 14.599], [0.001, -6.693, 14.608], [2.89, -6.698, 14.611], [4.354, -9.205, 14.609], [-4.349, -9.199, 14.601], [-1.446, -9.197, 14.604], [1.45, -9.2, 14.603], [10.141, -0.838, 13.104], [1.446, -0.835, 13.102], [4.346, -0.837, 13.104], [7.243, -0.837, 13.099], [8.69, -3.344, 13.104], [0.002, -3.345, 13.104], [2.897, -3.346, 13.098], [5.793, -3.349, 13.102], [7.244, -5.854, 13.103], [-1.449, -5.856, 13.105], [1.446, -5.856, 13.104], [4.343, -5.856, 13.104], [5.794, -8.362, 13.104], [-2.898, -8.365, 13.099], [0.002, -8.363, 13.102], [2.899, -8.367, 13.104], [8.691, -1.674, 12.371], [-0.001, -1.674, 12.372], [2.897, -1.672, 12.37], [5.794, -1.674, 12.37], [7.244, -4.182, 12.371], [-1.449, -4.182, 12.376], [1.448, -4.182, 12.37], [4.345, -4.184, 12.371], [5.793, -6.689, 12.373], [-2.897, -6.691, 12.371], [-0.001, -6.69, 12.372], [2.896, -6.693, 12.374], [4.348, -9.2, 12.373], [-4.347, -9.199, 12.37], [-1.448, -9.2, 12.37], [1.45, -9.2, 12.371], [10.14, -0.836, 10.878], [1.449, -0.836, 10.878], [4.346, -0.836, 10.878], [7.243, -0.836, 10.878], [8.692, -3.346, 10.878], [0.0, -3.346, 10.878], [2.897, -3.346, 10.878], [5.794, -3.346, 10.878], [7.243, -5.855, 10.878], [-1.449, -5.855, 10.878], [1.449, -5.855, 10.878], [4.346, -5.855, 10.878], [5.794, -8.364, 10.878], [-2.897, -8.364, 10.878], [0.0, -8.364, 10.878], [2.897, -8.364, 10.878], [8.692, -1.673, 9.368], [0.0, -1.673, 9.368], [2.898, -1.673, 9.368], [5.795, -1.673, 9.368], [7.243, -4.182, 9.368], [-1.448, -4.182, 9.368], [1.449, -4.182, 9.368], [4.346, -4.182, 9.368], [5.795, -6.691, 9.368], [-2.897, -6.691, 9.368], [0.0, -6.691, 9.368], [2.898, -6.691, 9.368], [4.346, -9.2, 9.368], [-4.346, -9.2, 9.368], [-1.448, -9.2, 9.368], [1.449, -9.2, 9.368], [10.141, -0.837, 8.676], [1.449, -0.837, 8.676], [4.346, -0.837, 8.676], [7.244, -0.837, 8.676], [8.692, -3.346, 8.676], [0.0, -3.346, 8.676], [2.898, -3.346, 8.676], [5.795, -3.346, 8.676], [7.244, -5.855, 8.676], [-1.448, -5.855, 8.676], [1.449, -5.855, 8.676], [4.346, -5.855, 8.676], [5.795, -8.364, 8.676], [-2.897, -8.364, 8.676], [0.0, -8.364, 8.676], [2.898, -8.364, 8.676], [8.693, -1.673, 7.167], [0.001, -1.673, 7.167], [2.898, -1.673, 7.167], [5.795, -1.673, 7.167], [7.244, -4.182, 7.167], [-1.448, -4.182, 7.167], [1.45, -4.182, 7.167], [4.347, -4.182, 7.167], [5.795, -6.692, 7.167], [-2.896, -6.692, 7.167], [0.001, -6.692, 7.167], [2.898, -6.692, 7.167], [4.347, -9.201, 7.167], [-4.345, -9.201, 7.167], [-1.448, -9.201, 7.167], [1.45, -9.201, 7.167], [8.693, -0.001, 5.5], [0.001, -0.001, 5.5], [2.898, -0.001, 5.5], [5.795, -0.001, 5.5], [7.244, -2.51, 5.5], [-1.448, -2.51, 5.5], [1.45, -2.51, 5.5], [4.347, -2.51, 5.5], [5.795, -5.019, 5.5], [-2.896, -5.019, 5.5], [0.001, -5.019, 5.5], [2.898, -5.019, 5.5], [4.347, -7.528, 5.5], [-4.345, -7.528, 5.5], [-1.448, -7.528, 5.5], [1.45, -7.528, 5.5], [7.244, -0.837, 5.547], [10.142, -0.837, 5.547], [1.45, -0.837, 5.547], [4.347, -0.837, 5.547], [5.796, -3.346, 5.547], [8.693, -3.346, 5.547], [0.001, -3.346, 5.547], [2.898, -3.346, 5.547], [4.347, -5.856, 5.547], [7.244, -5.856, 5.547], [-1.448, -5.856, 5.547], [1.45, -5.856, 5.547], [2.898, -8.364, 5.547], [5.796, -8.364, 5.547], [-2.896, -8.364, 5.547], [0.001, -8.364, 5.547], [2.088, -7.114, 20.595], [1.169, -11.209, 20.884], [5.3, -9.721, 20.615], [9.347, -8.369, 20.835], [0.088, -15.614, 20.591], [4.395, -14.08, 20.546], [-2.983, -12.776, 20.848], [4.441, -7.437, 22.414], [3.597, -11.722, 22.343], [7.708, -10.396, 22.202], [0.259, -8.804, 22.209], [2.872, -16.038, 22.325], [-4.682, -14.566, 22.371], [-0.447, -13.194, 22.199], [-0.543, -6.497, 24.389], [-1.371, -10.798, 24.389], [2.768, -9.364, 24.389], [6.907, -7.93, 24.389], [-2.199, -15.099, 24.389], [1.94, -13.666, 24.389], [6.079, -12.232, 24.389], [1.94, -6.975, 25.899], [1.112, -11.276, 25.899], [5.252, -9.842, 25.899], [9.39, -8.408, 25.899], [0.285, -15.577, 25.899], [4.424, -14.144, 25.899], [-3.026, -12.71, 25.899], [4.424, -7.453, 28.17], [3.596, -11.754, 28.17], [7.735, -10.32, 28.17], [0.285, -8.886, 28.17], [2.768, -16.055, 28.17], [-4.682, -14.621, 28.17], [-0.543, -13.188, 28.17], [-0.543, -6.497, 29.68], [-1.371, -10.798, 29.68], [2.768, -9.364, 29.68], [6.907, -7.93, 29.68], [-2.199, -15.099, 29.68], [1.94, -13.666, 29.68], [6.079, -12.232, 29.68]]}, "work_of_adhesion_is_capped": "The calculated work to part is larger than the metal's own work of cohesion, so the work of adhesion is the latter. The work to part is the interface's, and a margin of under about 0.1 J/m² doesn't settle which would break first.", "run_times": ["search of a film's placings with PET-MAD (234 atoms): 209 s on 16 vCPUs (AMD EPYC).", "r²SCAN+rVV10 relaxation of a slab (234 atoms): 702 s on 60 vCPUs (AMD EPYC).", "r²SCAN+rVV10 relaxation of a slab, 4 runs (42 to 192 atoms): 58 to 1,180 s each on 16 vCPUs (AMD EPYC, Intel Xeon)."]}